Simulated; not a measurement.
{"material": "R-3m PtCoO₂(01-12) on P4/mmm TiAlN₂(110) [rock salt (100)]", "family": "joints between two conductors", "design": {"substrate": "TiAlN2", "film": "PtCoO2", "fit": 1}, "method": "One abrupt interface between two stoichiometric slabs in vacuum, at 0 K, with the film strained to the substrate. Indices are on the axes of each space group's standard setting. Each crystal was relaxed beforehand in r²SCAN+rVV10 in VASP. The learned potential PET-MAD ranked its faces and endings, and with D3 chose the arrangement, and but for magnetic metals and some other magnets set the film's thinning and inner displacements and each slab's far face, which DFT holds as they are. r²SCAN+rVV10 in our DFT code (PAW, 480 eV, dipole correction) relaxed up to 6 Å on each side of the interface, and the same atoms of each slab alone, for up to three pairs of endings. The values are those of the pair with the highest work of separation less the cost of its two cuts, which is the potential's less what the bare slabs gain in DFT.", "check_against_measurements": {"summary": "The works were compared with published values for 30 pairs. The 6 pairs of solid elements, whose values rest on estimated surface energies, were 0.27 J/m² off (root mean square), but the 24 of a metal on a carbide, nitride or boride, mostly measured as liquid drops and then raised by 28% (the median by which the solid metals' calculated surface energies exceed their liquids' measured surface tensions), were 1.3 J/m² too high on average, and their differences hardly beat predicting none (1.15 against 1.26 J/m²). The work functions of 41 faces, nearly all of elements, were 0.31 eV off, and 0.11 eV too low on average. Works between other compounds, and the distance, are unchecked. About a fifth of the library was added after this comparison: most of its magnets, ordered alloys and semimetals, every crystal of over 24 atoms, and those with Pr, Nd or a noble gas.", "properties": {"work of separation": {"bar": "missed, with an error in a change of 1.18 J/m², against a bar of 0.45 and 1.44 for predicting no change", "least_change_taken_as_resolved": "1.45 J/m²"}, "contact potential": {"bar": "missed, with an error in a change of 0.41 eV, against a bar of 0.30 and 0.82 for predicting no change", "least_change_taken_as_resolved": "0.45 eV"}}}, "warnings": ["TiAlN₂ is a small ordered cell, which stands for a crystal whose mixed atoms are usually disordered.", "Nothing tests how far the two crystals would react in time, or whether this interface could be grown. Other faces, endings or oxygen contents can give very different values."], "substrate": {"formula": "TiAlN2", "space_group": "P4/mmm", "lattice_lengths_A": [2.923, 2.923, 4.207], "face": "(110)", "cells_in_the_ending": 1, "outer_planes_before_relaxing": "TiAlN₂, TiAlN₂ at 2.1 Å", "on_the_relaxed_bare_face": "each element's outermost atom lies at a depth of 0.0 Å for N, 0.2 Å for Al and 0.2 Å for Ti", "bare_work_function_eV": 2.53}, "film": {"formula": "PtCoO2", "space_group": "R-3m", "lattice_lengths_A": [2.815, 2.815, 17.819], "face": "(01-12)", "cells_in_the_ending": 1, "outer_planes_before_relaxing": "O, PtCo at 0.5 Å, O at 1.1 Å, O at 2.4 Å", "on_the_relaxed_bare_face": "each element's outermost atom lies at a depth of 0.0 Å for O, 0.6 Å for Co and 0.6 Å for Pt", "note": "The lattice lengths are the unstrained crystal's, and the bare levels the strained film's.", "bare_work_function_eV": 5.16}, "fit": "2 cells of PtCoO₂(01-12) on 2 of TiAlN₂(110), with [01-1-1] along [1-1-1], in 34.8 Å² and 88 atoms; the film is strained by +4.8% and −4.3% in the plane and +0.6% along its normal", "values": {"work_of_separation_J_per_m2": 2.87, "shortest_distance_across_A": 1.83, "contact_potential_eV": 2.62}, "standard_errors": {}, "definitions": {"work_of_separation_J_per_m2": "The energy to part the interface into two relaxed slabs, with the film still strained.", "shortest_distance_across_A": "The shortest distance between an atom of the substrate and one of the film.", "contact_potential_eV": "The film's work function less the substrate's, on the bare faces that join."}, "search": ["the learned potential PET-MAD, with D3's dispersion, relaxed 32 placings, and has a work of separation of 3.00 J/m² for this one", "TiAlN₂ ends, before relaxing and in one cell of its face, in TiAlN₂, TiAlN₂ at 2.1 Å", "PtCoO₂ ends, before relaxing and in one cell of its face, in O, PtCo at 0.5 Å, O at 1.1 Å, O at 2.4 Å", "TiAlN₂'s indices are on its ordered cell's axes, and its (110) is the (100) face of its parent rock salt"], "other_endings": [], "bonding": "shortest distance across 1.83 Å (O–Al, the film's atom first); contacts within 1.17 times their covalent radii and 0.7 Å of both atoms' shortest: O–Al 2.9 per nm² at 1.83 Å, O–Ti 2.9 per nm² at 1.98 Å, Pt–Al 2.9 per nm² at 2.50 Å, Pt–Ti 2.9 per nm² at 2.64 Å", "structure": {"cell_A": [[4.134, 4.207, 0.0], [-4.134, 4.207, 0.0], [0.0, 0.0, 36.0]], "symbols": "Al Ti N N Al Ti N N Al Ti N N Al Ti N N Al Ti N N Al Ti N N Al Ti N N Al Ti N N Al Ti N N Al Ti N N Al Ti N N Al Ti N N O Co Pt O O Co Pt O O Co Pt O O Co Pt O O Co Pt O O Co Pt O O Co Pt O O Co Pt O O Co Pt O O Co Pt O", "substrate_atoms": 48, "positions_from_the_learned_potential_A": [[-2.07, 4.21, 6.79], [-0.0, 2.1, 6.79], [-2.07, 6.31, 6.58], [4.13, 4.21, 6.77], [0.0, 0.0, 8.78], [2.06, 2.1, 8.8], [-0.0, 2.1, 8.75], [-2.07, 4.21, 8.8], [-2.07, 4.21, 10.84], [-0.0, 2.1, 10.82], [2.07, 2.1, 10.84], [4.13, 4.21, 10.83], [4.13, 4.21, 12.89], [-2.06, 6.32, 12.88], [0.0, 2.1, 12.87], [-2.07, 4.21, 12.88], [-2.06, 4.22, 14.92], [0.01, 2.11, 14.91], [2.07, 2.13, 14.99], [4.12, 4.2, 14.91], [0.04, 0.04, 17.06], [-2.06, 6.28, 17.1], [-0.01, 2.1, 16.91], [-2.07, 4.19, 16.81], [2.07, 4.21, 6.79], [-0.0, 6.31, 6.79], [2.07, 6.31, 6.58], [-0.0, 4.21, 6.77], [0.0, 4.21, 8.78], [2.06, 6.31, 8.8], [-0.0, 6.31, 8.75], [2.07, 4.21, 8.8], [2.07, 4.21, 10.84], [-0.0, 6.31, 10.82], [2.07, 6.31, 10.84], [-0.0, 4.21, 10.83], [0.01, 4.21, 12.89], [2.06, 6.3, 12.88], [-0.0, 6.31, 12.89], [2.07, 4.2, 12.87], [2.07, 4.2, 15.0], [0.0, 6.31, 14.94], [2.07, 6.28, 14.95], [0.02, 4.22, 14.91], [-0.02, 4.19, 17.13], [-2.03, 2.15, 17.02], [-0.0, 6.3, 17.19], [2.06, 4.21, 17.03], [-0.75, 3.52, 29.42], [-1.07, 5.28, 28.88], [-2.03, 2.2, 28.81], [0.77, 5.02, 28.37], [-1.4, 4.95, 27.08], [0.39, 4.65, 26.56], [-2.71, 3.59, 26.51], [0.11, 6.44, 26.0], [0.0, 4.26, 24.74], [-0.28, 6.06, 24.2], [-1.31, 2.9, 24.2], [1.51, 5.75, 23.65], [-0.67, 5.67, 22.4], [1.13, 5.37, 21.84], [-1.99, 4.32, 21.87], [0.84, 7.17, 21.26], [0.76, 5.01, 20.04], [0.46, 6.79, 19.44], [-0.54, 3.66, 19.54], [-1.87, 2.29, 18.97], [1.32, 1.42, 29.42], [1.0, 3.17, 28.88], [0.04, 0.1, 28.81], [2.84, 2.92, 28.37], [0.67, 2.85, 27.08], [2.46, 2.54, 26.56], [-0.64, 1.49, 26.51], [2.18, 4.34, 26.0], [2.07, 2.16, 24.74], [1.79, 3.96, 24.2], [0.76, 0.8, 24.2], [3.58, 3.65, 23.64], [1.4, 3.57, 22.41], [3.19, 3.26, 21.84], [0.09, 2.2, 21.87], [2.92, 5.06, 21.28], [2.81, 2.89, 20.02], [2.53, 4.69, 19.47], [1.5, 1.54, 19.5], [-3.96, 4.38, 18.88]], "relaxed_positions_A": [[-2.07, 4.21, 6.79], [-0.0, 2.1, 6.79], [-2.07, 6.31, 6.58], [4.13, 4.21, 6.77], [0.0, 0.0, 8.78], [2.06, 2.1, 8.8], [-0.0, 2.1, 8.75], [-2.07, 4.21, 8.8], [-2.07, 4.21, 10.84], [-0.0, 2.1, 10.82], [2.07, 2.1, 10.84], [4.13, 4.21, 10.83], [4.13, 4.21, 12.91], [-2.05, 6.32, 12.93], [-0.0, 2.1, 12.87], [-2.07, 4.21, 12.89], [-2.06, 4.21, 14.95], [0.01, 2.12, 14.97], [2.07, 2.12, 14.98], [4.12, 4.2, 14.92], [0.05, 0.07, 17.1], [-2.05, 6.32, 17.07], [-0.01, 2.1, 16.95], [-2.07, 4.2, 16.83], [2.07, 4.21, 6.79], [-0.0, 6.31, 6.79], [2.07, 6.31, 6.58], [-0.0, 4.21, 6.77], [0.0, 4.21, 8.78], [2.06, 6.31, 8.8], [-0.0, 6.31, 8.75], [2.07, 4.21, 8.8], [2.07, 4.21, 10.84], [-0.0, 6.31, 10.82], [2.07, 6.31, 10.84], [-0.0, 4.21, 10.83], [0.01, 4.2, 12.9], [2.05, 6.3, 12.92], [0.0, 6.32, 12.89], [2.07, 4.21, 12.88], [2.06, 4.21, 15.02], [-0.0, 6.31, 14.99], [2.07, 6.29, 14.96], [0.02, 4.22, 14.9], [-0.05, 4.18, 17.22], [-2.06, 2.14, 17.03], [-0.01, 6.3, 17.24], [2.06, 4.2, 17.03], [-0.77, 3.49, 29.49], [-1.09, 5.25, 28.95], [-2.05, 2.18, 28.88], [0.75, 5.0, 28.44], [-1.42, 4.93, 27.15], [0.37, 4.62, 26.63], [-2.73, 3.57, 26.58], [0.09, 6.42, 26.07], [-0.02, 4.24, 24.81], [-0.3, 6.03, 24.27], [-1.33, 2.88, 24.27], [1.49, 5.73, 23.72], [-0.68, 5.66, 22.47], [1.12, 5.37, 21.9], [-2.0, 4.3, 21.93], [0.83, 7.17, 21.32], [0.76, 5.01, 20.1], [0.46, 6.78, 19.48], [-0.55, 3.65, 19.62], [-1.88, 2.3, 19.0], [1.3, 1.39, 29.49], [0.98, 3.15, 28.95], [0.02, 0.07, 28.88], [2.82, 2.89, 28.44], [0.65, 2.82, 27.15], [2.44, 2.52, 26.63], [-0.66, 1.47, 26.58], [2.16, 4.31, 26.07], [2.05, 2.13, 24.81], [1.77, 3.93, 24.27], [0.74, 0.77, 24.27], [3.56, 3.63, 23.72], [1.39, 3.56, 22.47], [3.18, 3.26, 21.9], [0.08, 2.19, 21.94], [2.91, 5.05, 21.34], [2.8, 2.89, 20.09], [2.51, 4.69, 19.5], [1.5, 1.53, 19.58], [-3.97, 4.37, 18.92]], "largest_force_eV_per_A": 0.069}, "run_times": ["structure search with the learned potential PET-MAD and D3 (88 atoms): 208 s on 16 vCPUs (AMD EPYC).", "r²SCAN+rVV10 relaxation of a slab in our DFT code, 3 runs (40 to 88 atoms): 45 to 178 s each on 16 vCPUs (AMD EPYC).", "r²SCAN+rVV10 single point of a slab in our DFT code, 3 runs (40 to 88 atoms): 29 to 168 s each on 16 vCPUs (AMD EPYC)."]}